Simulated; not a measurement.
{"formula": "Na2Co3Cl8", "space_group": "R-3m", "property": "orbital make-up of the electronic states", "method": {"name": "r²SCAN+U (U = 2.3 eV on Co), with Löwdin's projections of the states", "program": "our DFT code", "known_error": "In our tests on eleven compounds of Cr to Ni, VASP's U, which acts on other orbitals than our DFT code's, gave the d states 1 to 9 points more of the valence edge, in one made the lowest empty state another band's, and moved the d states' centre up by up to 0.4 eV and the anion's p down by up to 0.6 in the five where those were compared, while another choice of orbitals often changes a share by 10 to 60% of itself."}, "notes": ["Our DFT code projects the states on free atoms' orbitals, made orthogonal by Löwdin's method, and our own script averages over energy, so counts and shares are approximate.", "A shell's centre is the mean energy of the middle 80% of its filled states, over all its element's atoms, and its marks are the means around their 10% and 90% points. Its count includes its share of the bonds, so a formally empty shell has one too.", "Energies are from the valence-band top, and states are counted down to −12 eV, or −17 for Cl 3p. A shell may have gaps between its marks, so its centre is a mean and needn't be a level. Weight in a distant band can pull a mark far out, and the centre too.", "The U lowers the filled states of the shell that it acts on and raises the empty ones, so these figures depend on its size.", "The shares of the highest filled and the lowest empty state are means over any states that are degenerate with them. Those within 0.3 eV can differ, since a flatter band nearby can outweigh that state.", "The rest of the states lies in shells that aren't named, such as most elements' outer s, or in no orbital, as between the atoms. Most metals' empty p shells aren't projected on, so their neighbours' counts and shares take in part of that weight.", "The remaining notes are on the crystal's structure and ground state.", "In our tests on five chlorides and bromides, the gap in r²SCAN with a U was up to 1.5 eV too narrow.", "r²SCAN+U can choose the wrong magnetic order, or give one to a crystal that really has none."], "caution": "The crystal's structure or ground state is in some doubt; see the notes after the results.", "structure": {"cell": {"a": 7.257, "c": 19.284}, "sites": [["Na", "6c", 0, 0, 0.3411], ["Co", "9d", 0.5, 0, 0.5], ["Cl", "6c", 0, 0, 0.0978], ["Cl", "18h", 0.1588, 0.8412, 0.237]], "relaxed_in": "r²SCAN+U (U = 2.3 eV on Co)", "starting_structure": "a guess, made by putting other elements into another crystal's structure, and relaxing or resizing it with learned potentials"}, "values": {"filled_shells": {"Co 3d": {"electrons_per_atom": 7.2, "centre_eV": -2.86, "lower_mark_eV": -4.7, "upper_mark_eV": -0.5}, "Cl 3p": {"electrons_per_atom": 5.6, "centre_eV": -1.9, "lower_mark_eV": -3.9, "upper_mark_eV": -0.4}}, "shares_within_0.3_eV_of_the_valence_band_top_percent": {"Cl 3p": 74, "Co 3d": 25, "the rest": 1}, "shares_within_0.3_eV_of_the_conduction_band_bottom_percent": {"Co 3d": 95, "Cl 3p": 3, "the rest": 2}, "shares_of_the_highest_filled_state_percent": {"Cl 3p": 80, "Co 3d": 20}, "shares_of_the_lowest_empty_state_percent": {"Co 3d": 96, "Cl 3p": 2, "the rest": 2}}, "ground_state": {"method": "r²SCAN+U", "program": "our DFT code", "energy_above_hull_meV_per_atom": 12, "magnetic_order": "antiferromagnetic"}, "notes_on_the_results": {"notes": ["The remaining notes are on the crystal's structure and ground state.", "The electrons with a U may settle in several states, and this is the lowest that a search found in this cell."]}, "run_times": {"this_property": ["Our DFT code, r²SCAN+U single point with density of states (26 atoms, 4×4×4 k-mesh, 9×9×9 k-mesh for the density of states, spin-polarised): 3.0 min on 16 vCPUs (Intel Xeon)."]}}